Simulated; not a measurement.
{"formula": "Ag(BF4)F", "space_group": "C2/c", "property": "altermagnetism and spin splitting", "method": {"name": "r²SCAN", "program": "dft", "known_error": "Its classing of a given order agreed with a second analysis for all 137 antiferromagnets in our tests, and r²SCAN overstated the largest splitting by 40% in the one metal that we set against photoemission (Yang et al., arXiv:2405.12575)."}, "notes": ["These values belong to the calculated collinear order, which may well not be the real one, and another order would have others.", "The remaining notes are on the crystal's structure and ground state.", "r²SCAN can choose the wrong magnetic order, or give one to a crystal that really has none."], "caution": "Some of these results are doubtful; see the notes after them.", "structure": {"cell": {"a": 7.702, "b": 7.239, "c": 7.702, "beta": 118.8}, "sites": [["Ag", "4c", 0.25, 0.25, 0], ["B", "4e", 0, 0.1799, 0.25], ["F", "4e", 0, 0.6832, 0.25], ["F", "8f", 0.0992, 0.298, 0.1794], ["F", "8f", 0.1361, 0.0719, 0.4045]], "relaxed_in": "r²SCAN", "starting_structure": "a calculated one from the Alexandria database"}, "values": {"is_altermagnet": true, "largest_spin_moment_within_a_sphere_μB": 0.45, "wave_type": "d", "mean_splitting_in_the_top_1_eV_of_filled_states_eV": 0.01, "mean_splitting_in_the_bottom_1_eV_of_empty_states_eV": 0.014, "largest_splitting_in_those_filled_states_eV": 0.065, "is_clearly_below_other_sorts_of_order": false, "best_other_order_less_best_altermagnet_meV_per_magnetic_atom": -0.1}, "ground_state": {"method": "r²SCAN", "program": "dft", "energy_above_hull_meV_per_atom": 9, "magnetic_order": "antiferromagnetic"}, "notes_on_the_results": {"notes": ["In the calculated order, spins are opposed in all of the Ag–Ag pairs at 3.92 Å and in half at 5.28 Å. The real crystal's pattern can be another.", "It is an altermagnet, of d-wave type. No translation or inversion takes one spin's atoms to the other's, but a twofold rotation does. So the two spins' bands are split, with a sign that changes across two surfaces through Γ. Of the orders that were searched, the best that isn't an altermagnet lies within 0.5 meV per Ag of it, which is too close to rank. That compares the best order of each sort on the structure and k-points of the search's rougher runs, and so leaves out what each gains by relaxing. The two oppose about the same shares of the near pairs of spins, so a list of orders by those shares may show them as one. An order that alternates from cell to cell is no altermagnet. For each of the 5 distinct ways to double the cell, the one that is most like this order was also run, with no atom moved from this order's own relaxed structure. The lowest of those, which alternates across the (010) planes, lies within 0.5 meV per Ag of it, which is too close to rank. The energy that is given for the best other order counts the lowest of the doubled cells too.", "The splittings leave out spin–orbit coupling, and are between each band and the same band of the other spin at its k-point. A mean splitting is over a mesh of 1,009 k-points that is skewed to keep off the planes where symmetry allows no splitting. The largest splitting found in the top 1 eV of the filled states is 0.065 eV, between −0.55 and −0.48 eV from the valence top, at a point near k = (0.28, 0.46, −0.56). Bands are paired in order of energy, which understates a splitting where they cross. Here k is in the reciprocal axes of the conventional cell.", "The remaining notes are on the crystal's structure and ground state.", "The crystal lies 9 meV per atom above another structure of this formula, a measured one (COD 1509211) in space group P4/n.", "Without a U, the gap in r²SCAN of a compound with moments on an open d shell can be several times too narrow."]}, "run_times": {"this_property": ["r²SCAN single point with band energies (14 atoms, 243 k-points, bands at 504 k-points, spin-polarised): 35 s on 16 vCPUs (AMD EPYC).", "r²SCAN single point, 6 runs (spin-polarised): from 11 s (14 atoms, 128 k-points) to 23 s (28 atoms, 64 k-points) on 16 vCPUs (AMD EPYC), summing to 1.7 min.", "Together these used 37 vCPU-minutes."]}}